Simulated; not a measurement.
{"material": "CuPd(110) on CoO-ended PtCoO₂(01−11) (delafossite structure)", "family": "metal films on metallic oxides", "design": {"metal": "CuPd(110)", "substrate": "PtCoO2(01-11):CoO"}, "interface": "CuPd(110) on CoO-ended PtCoO₂(01−11) (delafossite structure)", "metal_structure": "caesium chloride", "model": "A clean film on a clean face, at 0 K. It is strained to a common cell with at least six of its atoms to a layer, and never to a smaller one or a multiple of that, even where the two lattices match, so it usually meets the face at many different sites. The work of adhesion is the work to part them, or twice the metal's surface energy if that is less. The contact angle follows from it by the Young–Dupré equation.", "method": "r²SCAN+rVV10 with PAW at 450 eV, in the DFT code. The learned potential PET-MAD searched for the face's reconstruction and the film's placing, and DFT relaxed the lowest that it found, with the ceramic's lower half held and the film's outer layers rigid. There is no dipole correction. Each material's crystal and surface energy, and an insulator's band edges, were calculated once beforehand, and aren't among this design's timed runs.", "check_against_measurements": {"summary": "No measurement of wetting was found for these crystals, so the values are unchecked. On insulating oxides and halides, the same method's changes were 0.73 J/m² off, against 0.84 for predicting none.", "properties": {}}, "warnings": ["This face's ending names its highest atoms, or an ionic crystal's highest cation, which needn't make up its whole outer plane.", "To fit the cell, the film is strained by over 7% in one direction, far more than a thick film would hold. The work to part is that strained film's, while the metal's surface energy, which sets the contact angle and caps the work of adhesion, is the unstrained one.", "The film is perfectly ordered, and none of its elements is let gather at a face. Its contact angle is only formal."], "caution": "Some of these results are doubtful; see the notes after them.", "work_of_adhesion_J_per_m2": 2.58, "work_to_part_J_per_m2": 2.58, "work_to_part_before_sides_relax_J_per_m2": 2.99, "work_to_part_by_PET_MAD_J_per_m2": 2.25, "given_back_as_sides_relax_J_per_m2": {"film": 0.26, "ceramic": 0.15}, "contact_angle_degrees": 71, "metal_surface_energy_J_per_m2": 1.95, "ceramic_surface_energy_mean_of_both_faces_J_per_m2": 2.37, "first_layer_above_highest_ceramic_atom_angstrom": 1.4, "first_layer_to_nearest_ceramic_atom": {"Cu–Co": {"least_angstrom": 2.34, "mean_angstrom": 2.85, "film_atoms": 8, "film_atoms_near_the_least": 4, "near_means_within_angstrom": 0.35}, "Cu–O": {"least_angstrom": 1.97, "mean_angstrom": 2.75, "film_atoms": 8, "film_atoms_near_the_least": 2, "near_means_within_angstrom": 0.35}, "Cu–Pt": {"least_angstrom": 2.63, "mean_angstrom": 3.18, "film_atoms": 8, "film_atoms_near_the_least": 4, "near_means_within_angstrom": 0.35}, "Pd–Co": {"least_angstrom": 2.36, "mean_angstrom": 2.82, "film_atoms": 8, "film_atoms_near_the_least": 5, "near_means_within_angstrom": 0.35}, "Pd–O": {"least_angstrom": 2.08, "mean_angstrom": 2.75, "film_atoms": 8, "film_atoms_near_the_least": 2, "near_means_within_angstrom": 0.35}, "Pd–Pt": {"least_angstrom": 2.73, "mean_angstrom": 3.18, "film_atoms": 8, "film_atoms_near_the_least": 4, "near_means_within_angstrom": 0.35}}, "in_the_top_angstrom_of_a_cell_of_the_bare_face": "2 Co, 3 O and 1 Pt", "area_angstrom2": 100.8, "film_principal_strains": [0.0955, -0.0753], "angle_as_laid_between_film_shortest_in_plane_bond_and_face_shortest_repeat_degrees": 0.0, "k_mesh": [5, 2, 1], "crystals": ["PtCoO₂ is indexed in R-3m, with a = 2.811 Å, c = 17.763 Å, as DFT relaxed it. It started from the Materials Project's entry mp-19210, which PET-MAD relaxed first.", "CuPd is indexed in Pm-3m, with a = 2.966 Å, as DFT relaxed it. It started from the Crystallography Open Database's entry 9008813, which PET-MAD relaxed first."], "structure_relaxed_by_PET_MAD": {"cell_angstrom": [[0.439, 5.606, 0.0], [-17.765, 2.803, 0.0], [0.0, 0.0, 27.523]], "elements": ["Co", "Co", "O", "O", "Pt", "Pt", "O", "O", "Co", "Co", "O", "O", "Pt", "Pt", "O", "O", "Co", "Co", "O", "O", "Pt", "Pt", "O", "O", "Co", "Co", "O", "O", "Pt", "Pt", "O", "O", "Co", "Co", "O", "O", "Pt", "Pt", "O", "O", "Co", "Co", "O", "O", "Pt", "Pt", "O", "O", "Co", "Co", "O", "O", "Pt", "Pt", "O", "O", "Co", "Co", "O", "O", "Pt", "Pt", "O", "O", "Co", "Co", "O", "O", "Pt", "Pt", "O", "O", "Co", "Co", "O", "O", "Pt", "Pt", "O", "O", "Co", "Co", "O", "O", "Pt", "Pt", "O", "O", "Pd", "Pd", "Pd", "Pd", "Pd", "Pd", "Pd", "Pd", "Cu", "Cu", "Cu", "Cu", "Cu", "Cu", "Cu", "Cu", "Pd", "Pd", "Pd", "Pd", "Pd", "Pd", "Pd", "Pd", "Cu", "Cu", "Cu", "Cu", "Cu", "Cu", "Cu", "Cu", "Pd", "Pd", "Pd", "Pd", "Pd", "Pd", "Pd", "Pd", "Cu", "Cu", "Cu", "Cu", "Cu", "Cu", "Cu", "Cu", "Pd", "Pd", "Pd", "Pd", "Pd", "Pd", "Pd", "Pd", "Cu", "Cu", "Cu", "Cu", "Cu", "Cu", "Cu", "Cu"], "positions_angstrom": [[-8.2, 6.344, 14.111], [-8.438, 3.396, 14.084], [-3.633, 1.736, 13.964], [-3.436, 4.557, 14.013], [-5.585, 1.872, 13.626], [-5.411, 4.664, 13.676], [-7.537, 1.987, 13.341], [-7.381, 4.802, 13.414], [-2.234, 5.846, 13.406], [-2.469, 3.065, 13.404], [-15.086, 6.807, 13.376], [-15.309, 4.009, 13.33], [-17.062, 6.96, 13.032], [-17.28, 4.174, 13.04], [-1.484, 1.561, 12.742], [-1.271, 4.354, 12.73], [-14.392, 2.529, 12.672], [-14.158, 5.329, 12.681], [-9.057, 6.352, 12.396], [-9.278, 3.535, 12.39], [-11.027, 6.5, 12.2], [-11.254, 3.695, 12.218], [-12.997, 6.648, 11.968], [-13.217, 3.851, 11.961], [-8.326, 2.057, 11.691], [-8.114, 4.864, 11.722], [-2.964, 5.887, 11.634], [-3.186, 3.085, 11.626], [-4.94, 6.03, 11.307], [-5.16, 3.238, 11.307], [-6.927, 6.174, 11.062], [-7.146, 3.384, 11.063], [-2.235, 1.598, 10.97], [-2.017, 4.401, 10.966], [-15.107, 2.59, 10.886], [-14.896, 5.397, 10.872], [-17.082, 2.749, 10.584], [-16.866, 5.554, 10.582], [-0.856, 5.717, 10.287], [-1.08, 2.914, 10.287], [-13.724, 6.713, 10.173], [-13.943, 3.912, 10.171], [-9.062, 2.12, 9.99], [-8.84, 4.923, 10.001], [-11.038, 2.275, 9.75], [-10.818, 5.078, 9.75], [-13.007, 2.43, 9.48], [-12.787, 5.232, 9.48], [-7.674, 6.242, 9.348], [-7.894, 3.439, 9.348], [-3.0, 1.645, 9.217], [-2.78, 4.448, 9.217], [-4.97, 1.8, 8.974], [-4.75, 4.602, 8.974], [-6.936, 1.954, 8.698], [-6.716, 4.756, 8.698], [-1.615, 5.766, 8.533], [-1.835, 2.964, 8.533], [-14.471, 6.774, 8.41], [-14.691, 3.971, 8.41], [-16.448, 6.929, 8.209], [-16.667, 4.126, 8.209], [-0.876, 1.478, 7.899], [-0.656, 4.281, 7.899], [-13.736, 2.486, 7.626], [-13.516, 5.288, 7.626], [-8.399, 6.299, 7.599], [-8.619, 3.496, 7.599], [-10.42, 6.457, 7.448], [-10.639, 3.654, 7.448], [-12.31, 6.604, 7.067], [-12.529, 3.801, 7.067], [-7.585, 2.005, 6.96], [-7.365, 4.808, 6.96], [-2.328, 5.822, 6.787], [-2.547, 3.019, 6.787], [-4.332, 5.98, 6.63], [-4.552, 3.178, 6.63], [-6.264, 6.132, 6.308], [-6.484, 3.329, 6.308], [-1.513, 1.528, 6.148], [-1.293, 4.331, 6.148], [-14.582, 2.552, 6.06], [-14.363, 5.354, 6.06], [-16.44, 2.698, 5.924], [-16.221, 5.501, 5.924], [-0.187, 5.654, 5.5], [-0.406, 2.851, 5.5], [-17.119, 8.191, 15.475], [-32.52, 12.357, 15.471], [-21.459, 10.631, 15.964], [-18.982, 12.275, 15.707], [-24.044, 9.081, 15.814], [-28.4, 9.397, 14.948], [-26.08, 13.229, 15.975], [-30.664, 8.02, 14.878], [-19.154, 9.567, 15.729], [-16.848, 11.024, 15.442], [-23.763, 11.925, 15.823], [-21.725, 7.875, 15.888], [-26.386, 10.583, 16.022], [-30.445, 10.89, 15.187], [-28.21, 12.063, 14.973], [-32.701, 9.578, 15.362], [-17.627, 9.877, 17.769], [-15.733, 5.659, 17.642], [-22.164, 12.26, 17.916], [-20.098, 8.349, 17.843], [-24.632, 10.711, 17.883], [-28.801, 13.472, 17.29], [-27.062, 9.175, 17.952], [-31.187, 9.736, 17.469], [-17.84, 7.061, 17.757], [-15.514, 8.397, 17.678], [-22.426, 9.388, 17.87], [-19.838, 11.13, 17.845], [-24.843, 7.857, 17.878], [-28.932, 10.809, 17.276], [-26.907, 11.97, 17.966], [-31.024, 12.371, 17.567], [-16.813, 8.222, 19.926], [-32.192, 12.777, 19.926], [-21.144, 10.324, 19.926], [-18.759, 12.076, 19.926], [-23.529, 8.573, 19.926], [-27.861, 10.675, 19.926], [-25.475, 12.427, 19.926], [-30.246, 8.923, 19.926], [-18.978, 9.274, 19.926], [-16.593, 11.025, 19.926], [-23.31, 11.376, 19.926], [-21.364, 7.522, 19.926], [-25.695, 9.624, 19.926], [-30.026, 11.726, 19.926], [-27.641, 13.478, 19.926], [-32.412, 9.974, 19.926], [-17.786, 10.149, 22.023], [-15.84, 6.296, 22.023], [-22.117, 12.251, 22.023], [-20.171, 8.398, 22.023], [-24.502, 10.5, 22.023], [-28.834, 12.602, 22.023], [-26.888, 8.748, 22.023], [-31.219, 10.85, 22.023], [-18.005, 7.347, 22.023], [-15.62, 9.098, 22.023], [-22.337, 9.449, 22.023], [-19.951, 11.2, 22.023], [-24.722, 7.697, 22.023], [-29.053, 9.799, 22.023], [-26.668, 11.551, 22.023], [-30.999, 13.653, 22.023]]}, "structure_relaxed_by_DFT": {"cell_angstrom": [[0.439, 5.606, 0.0], [-17.765, 2.803, 0.0], [0.0, 0.0, 27.523]], "elements": ["Co", "Co", "O", "O", "Pt", "Pt", "O", "O", "Co", "Co", "O", "O", "Pt", "Pt", "O", "O", "Co", "Co", "O", "O", "Pt", "Pt", "O", "O", "Co", "Co", "O", "O", "Pt", "Pt", "O", "O", "Co", "Co", "O", "O", "Pt", "Pt", "O", "O", "Co", "Co", "O", "O", "Pt", "Pt", "O", "O", "Co", "Co", "O", "O", "Pt", "Pt", "O", "O", "Co", "Co", "O", "O", "Pt", "Pt", "O", "O", "Co", "Co", "O", "O", "Pt", "Pt", "O", "O", "Co", "Co", "O", "O", "Pt", "Pt", "O", "O", "Co", "Co", "O", "O", "Pt", "Pt", "O", "O", "Pd", "Pd", "Pd", "Pd", "Pd", "Pd", "Pd", "Pd", "Cu", "Cu", "Cu", "Cu", "Cu", "Cu", "Cu", "Cu", "Pd", "Pd", "Pd", "Pd", "Pd", "Pd", "Pd", "Pd", "Cu", "Cu", "Cu", "Cu", "Cu", "Cu", "Cu", "Cu", "Pd", "Pd", "Pd", "Pd", "Pd", "Pd", "Pd", "Pd", "Cu", "Cu", "Cu", "Cu", "Cu", "Cu", "Cu", "Cu", "Pd", "Pd", "Pd", "Pd", "Pd", "Pd", "Pd", "Pd", "Cu", "Cu", "Cu", "Cu", "Cu", "Cu", "Cu", "Cu"], "positions_angstrom": [[-8.195, 6.34, 14.104], [-8.444, 3.394, 14.066], [-3.652, 1.731, 13.936], [-3.45, 4.546, 13.981], [-5.602, 1.87, 13.581], [-5.421, 4.664, 13.626], [-7.552, 1.988, 13.32], [-7.388, 4.803, 13.392], [-2.242, 5.843, 13.395], [-2.477, 3.053, 13.382], [-15.107, 6.806, 13.336], [-15.326, 4.006, 13.308], [-17.072, 6.956, 12.991], [-17.289, 4.172, 12.992], [-1.503, 1.554, 12.718], [-1.286, 4.352, 12.715], [-14.4, 2.53, 12.662], [-14.165, 5.325, 12.674], [-9.064, 6.35, 12.395], [-9.283, 3.53, 12.381], [-11.032, 6.498, 12.206], [-11.259, 3.694, 12.205], [-13.004, 6.649, 11.963], [-13.225, 3.847, 11.952], [-8.34, 2.054, 11.683], [-8.124, 4.863, 11.714], [-2.976, 5.885, 11.615], [-3.197, 3.082, 11.605], [-4.945, 6.03, 11.31], [-5.164, 3.238, 11.304], [-6.927, 6.174, 11.06], [-7.146, 3.381, 11.06], [-2.239, 1.596, 10.964], [-2.02, 4.399, 10.964], [-15.112, 2.588, 10.879], [-14.896, 5.394, 10.869], [-17.08, 2.747, 10.595], [-16.861, 5.552, 10.587], [-0.85, 5.714, 10.291], [-1.073, 2.912, 10.29], [-13.724, 6.712, 10.175], [-13.946, 3.911, 10.172], [-9.074, 2.12, 9.981], [-8.851, 4.924, 9.994], [-11.038, 2.275, 9.75], [-10.818, 5.078, 9.75], [-13.007, 2.43, 9.48], [-12.787, 5.232, 9.48], [-7.674, 6.242, 9.348], [-7.894, 3.439, 9.348], [-3.0, 1.645, 9.217], [-2.78, 4.448, 9.217], [-4.97, 1.8, 8.974], [-4.75, 4.602, 8.974], [-6.936, 1.954, 8.698], [-6.716, 4.756, 8.698], [-1.615, 5.766, 8.533], [-1.835, 2.964, 8.533], [-14.471, 6.774, 8.41], [-14.691, 3.971, 8.41], [-16.448, 6.929, 8.209], [-16.667, 4.126, 8.209], [-0.876, 1.478, 7.899], [-0.656, 4.281, 7.899], [-13.736, 2.486, 7.626], [-13.516, 5.288, 7.626], [-8.399, 6.299, 7.599], [-8.619, 3.496, 7.599], [-10.42, 6.457, 7.448], [-10.639, 3.654, 7.448], [-12.31, 6.604, 7.067], [-12.529, 3.801, 7.067], [-7.585, 2.005, 6.96], [-7.365, 4.808, 6.96], [-2.328, 5.822, 6.787], [-2.547, 3.019, 6.787], [-4.332, 5.98, 6.63], [-4.552, 3.178, 6.63], [-6.264, 6.132, 6.308], [-6.484, 3.329, 6.308], [-1.513, 1.528, 6.148], [-1.293, 4.331, 6.148], [-14.582, 2.552, 6.06], [-14.363, 5.354, 6.06], [-16.44, 2.698, 5.924], [-16.221, 5.501, 5.924], [-0.187, 5.654, 5.5], [-0.406, 2.851, 5.5], [-17.108, 8.172, 15.431], [-32.51, 12.35, 15.418], [-21.434, 10.595, 15.908], [-18.976, 12.242, 15.682], [-24.022, 9.056, 15.763], [-28.405, 9.367, 15.022], [-26.087, 13.204, 15.943], [-30.66, 8.005, 14.907], [-19.141, 9.541, 15.683], [-16.838, 11.014, 15.379], [-23.754, 11.892, 15.744], [-21.695, 7.847, 15.828], [-26.368, 10.579, 15.974], [-30.438, 10.896, 15.172], [-28.209, 12.033, 14.98], [-32.667, 9.585, 15.305], [-17.628, 9.88, 17.688], [-15.742, 5.674, 17.555], [-22.163, 12.261, 17.832], [-20.098, 8.338, 17.774], [-24.617, 10.703, 17.809], [-28.832, 13.437, 17.312], [-27.071, 9.18, 17.87], [-31.198, 9.743, 17.4], [-17.832, 7.078, 17.696], [-15.508, 8.41, 17.624], [-22.419, 9.383, 17.802], [-19.847, 11.102, 17.789], [-24.845, 7.857, 17.808], [-28.964, 10.829, 17.293], [-26.908, 11.94, 17.9], [-31.058, 12.367, 17.53], [-16.821, 8.224, 19.832], [-32.201, 12.778, 19.832], [-21.153, 10.326, 19.832], [-18.767, 12.078, 19.832], [-23.538, 8.574, 19.832], [-27.869, 10.676, 19.832], [-25.484, 12.428, 19.832], [-30.255, 8.924, 19.832], [-18.987, 9.275, 19.832], [-16.602, 11.026, 19.832], [-23.318, 11.377, 19.832], [-21.372, 7.523, 19.832], [-25.704, 9.625, 19.832], [-30.035, 11.727, 19.832], [-27.65, 13.479, 19.832], [-32.42, 9.976, 19.832], [-17.794, 10.151, 21.929], [-15.848, 6.297, 21.929], [-22.126, 12.253, 21.929], [-20.18, 8.399, 21.929], [-24.511, 10.501, 21.929], [-28.842, 12.603, 21.929], [-26.896, 8.749, 21.929], [-31.228, 10.851, 21.929], [-18.014, 7.348, 21.929], [-15.629, 9.1, 21.929], [-22.345, 9.45, 21.929], [-19.96, 11.202, 21.929], [-24.731, 7.698, 21.929], [-29.062, 9.8, 21.929], [-26.677, 11.552, 21.929], [-31.008, 13.654, 21.929]]}, "notes_on_the_results": {"known_limit": "There is no Hubbard U, and no spin unless the metal is a magnet, so the oxide's metal ions at the cut face may be poorly described. ", "warnings": ["The first layer's atoms have moved sideways against one another by 0.7 Å in rms, so that layer has turned or rearranged under the rest of the film, and the results are for that structure. In PET-MAD this placing takes 2.25 J/m² to part, against a median of 2.17 for all 16."]}, "run_times": ["search of a film's placings with PET-MAD (152 atoms): 233 s on 16 vCPUs (AMD EPYC).", "r²SCAN+rVV10 relaxation of a slab, 5 runs (64 to 152 atoms): 159 to 1,121 s each on 16 vCPUs (AMD EPYC, Intel Xeon)."]}